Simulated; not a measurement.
{"formula": "Ti2NbGa", "space_group": "P4/mmm", "property": "magnetic ground state among collinear orders", "method": {"name": "r²SCAN", "program": "dft", "known_error": "On metals with no moment on V to Ni or in an f shell in our tests, it told rightly whether a magnet has a net moment or is an antiferromagnet in 4 of 7, gave moments to 7 of 18 that have no magnetic order, and made weak magnets' moments several times too large. Its competing phases and elements may have used any of our builds. Put on one zero, their energies agreed within 0.13 meV per atom in nine of ten, but about one magnetic run in fifty ended in another state."}, "notes": ["The moments are spins alone, and a site's is that within a sphere whose radius is about 0.4 of its atom's shortest bond."], "caution": "Some of these results are doubtful; see the notes after them.", "structure": {"cell": {"a": 4.252, "c": 3.626}, "sites": [["Ti", "2e", 0, 0.5, 0.5], ["Nb", "1a", 0, 0, 0], ["Ga", "1c", 0.5, 0.5, 0]], "relaxed_in": "r²SCAN", "starting_structure": "a calculated one from the Alexandria database"}, "values": {"magnetic_order": "antiferromagnetic", "kind_of_order_is_decided_in_this_method": true, "net_moment_μB_per_formula_unit": 0.0, "site_moments_μB": {"Ti": [0.35, -0.35]}, "list_of_orders": [{"order": "the ground state's order (spins opposed in all of the Ti–Ti pairs at 3.00 Å)", "energy_meV_per_magnetic_atom": -3.8}, {"order": "parallel spins (0.2 μB on Ti)", "energy_meV_per_magnetic_atom": 0}, {"order": "no moments", "energy_meV_per_magnetic_atom": 1.5}]}, "ground_state": {"method": "r²SCAN", "program": "dft", "energy_above_hull_meV_per_atom": 40}, "notes_on_the_results": {"notes": ["By their coarse meshes of k-points, the list's energies can be several meV off.", "The crystal lies 40 meV per atom above another structure of this formula, one built by analogy with a form of Ti₂NbAl, in space group Cmcm.", "Spins are opposed in all of the Ti–Ti pairs at 3.01 Å and in all at 3.63 Å. DFT often gives a metal weak moments that the real one lacks, so this one's may not be real.", "This is the lowest state found from seven collinear starts. The list's distances and energies, per Ti, are from rougher runs with fewer k-points, on the structure relaxed from parallel spins. With the two compared states relaxed and with the full k-points, this state lies 4.9 meV per Ti below parallel spins."]}}